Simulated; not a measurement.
{"formula": "RbAl(SeO4)2", "space_group": "P-3m1", "property": "spin–orbit splittings at the band edges", "method": {"name": "r²SCAN with spin–orbit coupling", "program": "dft", "known_error": "In our tests on 11 semiconductors with no atom heavier than tellurium, r²SCAN's split-off energies were typically 5% under the measured ones (in Carrier and Wei, arXiv:cond-mat/0403409), while its gaps are usually too narrow, and its spin splittings have had only one test against measurement (Sakano et al., arXiv:1205.3005)."}, "notes": ["The bands, and so the gap, were made self-consistent with spin–orbit coupling, with no atom moved.", "The crystal has an inversion, which with time reversal keeps every level twofold, so no band's spins are split.", "The remaining notes are on the crystal's structure and ground state.", "The gap in r²SCAN is typically 20 to 30% too narrow, by our tests."], "caution": "The crystal's structure or ground state is in some doubt; see the notes after the results.", "values": {"r²SCAN_gap_without_the_coupling_eV": 3.94, "r²SCAN_gap_with_the_coupling_eV": 3.93, "valence_top_at": "A", "conduction_bottom_at": "Γ", "valence_spin_splitting_meV": 0, "valence_spin_splitting_coefficient_α_eV_Å": 0, "conduction_spin_splitting_meV": 0, "conduction_spin_splitting_coefficient_α_eV_Å": 0}, "structure": {"cell": {"a": 5.254, "c": 7.998}, "sites": [["Rb", "1a", 0, 0, 0], ["Al", "1b", 0, 0, 0.5], ["Se", "2d", "1/3", "2/3", 0.2901], ["O", "2d", "1/3", "2/3", 0.0888], ["O", "6i", 0.1629, 0.8371, 0.3555]], "relaxed_in": "r²SCAN", "starting_structure": "a calculated one from the Materials Cloud three-dimensional crystals database, as copied in the data set Massive Atomic Diversity"}, "ground_state": {"method": "r²SCAN", "program": "dft", "energy_above_hull_meV_per_atom": 62, "magnetic_order": "none"}, "notes_on_the_results": {"notes": ["Without the coupling, the valence edge at A has three levels within 2.1 meV. With it, the second pair of levels there lies 5.3 meV lower than the first, and the third 22 meV lower. The closest fit to one threefold level has a split-off energy of 20 meV. That doesn't count as a value, since unrelated levels can fit so small an energy by chance.", "Without the coupling, the conduction edge isn't a threefold level that lies clear of the other bands, so it gets no split-off energy.", "The remaining notes are on the crystal's structure and ground state.", "The crystal lies 62 meV per atom above another structure of this formula, one from Alexandria in space group P-3."]}, "run_times": {"this_property": ["r²SCAN+SOC single point with band energies (12 atoms, 75 k-points, with a search for the band edges over many further k-points): 8 s on 16 vCPUs (AMD EPYC)."]}}